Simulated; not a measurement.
{"formula": "CaH2P2O7", "space_group": "C2/c", "property": "point defect", "of": {"defect": "C on O's site", "site": ["O", "4e", 0, 0.5252, 0.25]}, "method": {"name": "HSE06 supercell at one k-point, with the atoms held where r²SCAN left them after a search in PBEsol, and corrected for its size", "program": "VASP 6.6.1, with our DFT code for the band gap and the permittivities, and pydefect 0.10.1 for the correction"}, "notes": ["The remaining notes are on the crystal's structure and ground state.", "The gap in r²SCAN is typically 20 to 30% too narrow, by our tests."], "caution": "Some of these results are doubtful; see the notes after them.", "values": {"host_band_gap_eV": 7.7, "stable_charges": [4, 2, 0, -1, -2], "further_charges_may_be_stable": true, "transition_levels": [{"charges": "+4/+2", "above_valence_band_eV": 1.69, "below_conduction_band_eV": 6.01}, {"charges": "+2/0", "above_valence_band_eV": 3.07, "below_conduction_band_eV": 4.63}, {"charges": "0/-1", "above_valence_band_eV": 3.24, "below_conduction_band_eV": 4.46}, {"charges": "-1/-2", "above_valence_band_eV": 5.04, "below_conduction_band_eV": 2.66}]}, "structure": {"cell": {"a": 7.355, "b": 8.094, "c": 9.81, "beta": 100.97}, "sites": [["Ca", "4a", 0, 0, 0], ["H", "8f", 0.2138, 0.293, 0.1509], ["P", "8f", 0.1643, 0.3849, 0.6907], ["O", "4e", 0, 0.5252, 0.25], ["O", "8f", 0.0918, 0.24, 0.6049], ["O", "8f", 0.1949, 0.1728, 0.174], ["O", "8f", 0.2433, 0.0206, 0.8755]], "relaxed_in": "r²SCAN", "starting_structure": "a calculated one from the Materials Project"}, "ground_state": {"method": "r²SCAN", "program": "our DFT code", "energy_above_hull_meV_per_atom": 0, "magnetic_order": "none"}, "notes_on_the_results": {"notes": ["Charges from +4 to −2 were calculated, in a supercell of 96 atoms whose images lie 10.9 Å apart. There, at one mean-value k-point, away from Γ, VASP relaxed 27 defect structures with PBEsol, and then, with r²SCAN, the best at each charge that the defect held. A relaxation stops, often at its first step in the second functional, once it is predicted to gain under 4 meV more in the first or 8 meV in the second, and that gain is counted. One that runs out of steps may have up to 50 meV left. The size correction (after Kumagai and Oba) uses a static permittivity of 5.0 to 7.0 by axis. Of three sites it is on the one that is lowest at a charge of −2, by 0.28 and 2.46 eV in PBEsol. Its other charges were started only there, and on another site its levels may differ. Of the four sites that O has, only three were calculated.", "VASP then ran HSE06 on seven of the defect's structures and on the perfect cell, with the atoms held. Those are the states that were stable in r²SCAN or might become so, and the hybrid hasn't tested any other charge. The valence-band top is the perfect cell's highest level, moved by r²SCAN's step from its k-point to the true top, and the gap of 7.7 eV is HSE06's by our DFT code.", "As the Fermi level rises through the gap, the defect's charge goes from +4 to +2, then 0, then −1, then −2. (+4/+2) lies 1.69 eV above the valence-band top and 6.01 eV below the conduction-band bottom. It takes more than one electron at once (negative U), and there the charge +3 lies 0.50 eV higher. (+2/0) lies 3.07 eV above the valence-band top and 4.63 eV below the conduction-band bottom. It takes more than one electron at once, but there the charge +1 lies 0.07 eV higher, so near that a negative U isn't shown. (0/−1) lies 3.24 eV above the valence-band top and 4.46 eV below the conduction-band bottom. (−1/−2) lies 5.04 eV above the valence-band top and 2.66 eV below the conduction-band bottom.", "Counting from the valence-band top, the study from r²SCAN's energies, in the same gap, has (+4/+2) at 1.58 eV; (+2/0) at 2.93 eV; (0/−1) at 3.15 eV; (−1/−2) at 5.06 eV.", "At a charge of −2, it has 2 P at 1.63 Å, where O had 2 P at 1.61 Å, and lies 0.6 Å off the site, and one O atom has moved 0.7 Å away from the defect's site. At a charge of −1, with one unpaired electron and 72% of the atoms' spin on one C, it has 2 P at 1.68 Å, where O had 2 P at 1.61 Å. At a charge of 0, it has 2 P at 1.70 to 1.75 Å, where O had 2 P at 1.61 Å, and lies 0.6 Å off the site. At a charge of +2, it has 1 O at 1.20 Å, where O had 2 P at 1.61 Å (of which 2 P are now 1.84 Å away), and lies 0.4 Å off the site, and one O atom has moved 2.0 Å off its site. At a charge of +4, it has 2 O at 1.19 to 1.45 Å, where O had 2 P at 1.61 Å (of which 2 P are now 1.89 to 2.40 Å away), and lies 1.4 Å off the site, and one H atom has moved 2.3 Å away from the defect's site.", "No charge more positive than +4 was calculated, though it may reach one, so a level may be missing. Only the nearest neighbours are listed, so longer bonds may be left out.", "In the study in r²SCAN, the last hole at a charge of +4 is bound hardly more deeply, if at all, than one that traps itself in the perfect crystal, which gains 1.43 eV with its self-interaction avoided. So it may belong or pass to the host, and that charge may not be stable. HSE06 often makes so wide a gap too narrow, by a few tenths of an eV or, in the widest, by over 2 eV, so levels may lie further from one edge or both than is given, and one just inside the true gap may be missed."], "on_the_method": {"known_error": "Only two deep acceptors' levels were checked, which were 0.06 and 0.13 eV deeper than measured."}}, "run_times": {"this_property": ["Our DFT code, r²SCAN single point (24 atoms, 30 k-points): 14 s on 4 vCPUs (AMD EPYC).", "Our DFT code, HSE06 single point with band energies (24 atoms, 18 k-points, bands at 1 k-point): 42 s on 16 vCPUs (AMD EPYC).", "Our DFT code, r²SCAN single point with band energies (24 atoms, 75 k-points, bands at 4 k-points): 4 s on 16 vCPUs (AMD EPYC).", "Our DFT code, r²SCAN DFPT Γ-point phonons, permittivity and Born charges with their ground state (24 atoms, 30 k-points, further k-points of its own for the field's response): 35 s on 16 vCPUs (AMD EPYC).", "pydefect, finite-size charge corrections, 38 runs: 2 to 3 s each on 4 vCPUs, summing to 81 s.", "Its runs, timed or not, include those on the perfect crystal, and the semilocal search for the defect's structures."]}}